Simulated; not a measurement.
{"formula": "Ac3AgHg2", "space_group": "Cmmm", "property": "relaxed structure and formation energy", "method": {"name": "r²SCAN", "program": "our DFT code", "known_error": "On alloys and other crystals with few anions or none in our tests, it missed measured formation enthalpies by 0.05 eV per atom and volumes by 1.5% on average."}, "notes": ["A learned potential took the relaxation's first steps, and DFT finished it. No distortion of lower symmetry was looked for, except any that an order of spins or orbitals brings, so the crystal may be unstable against one.", "The values with spin–orbit coupling rest on a further run, with no atom moved. All the others leave it out. In our tests on six compounds, our DFT code and VASP differed by 0.01 eV per atom on average in the coupling's effect on the formation energy.", "The hull is built from a list of measured and predicted phases of these elements, in the same method. Most of those were relaxed by a learned potential and then loosely by DFT, which in a few left the potential's cell as it was.", "In our tests the cohesive energies of 22 transition metals missed by 0.4 eV per atom on average, and a compound carries its elements' errors in proportion.", "The states at the Fermi level are averaged over about 0.1 eV.", "A label such as Ac1 counts that element's sites, in the structure's order.", "The formation energy is relative to fcc Ac, fcc Ag and solid Hg.", "Our list of phases has no other structure of this formula, so none was compared.", "Actinium has no stable isotope, so this crystal is radioactive."], "values": {"formation_energy_eV_per_atom": -0.465, "energy_above_hull_meV_per_atom": 0, "cohesive_energy_eV_per_atom": 2.86, "band_gap_eV": 0.0, "states_at_fermi_level_per_eV_per_atom": 0.83, "unenhanced_sommerfeld_coefficient_mJ_per_K2_per_mol_of_atoms": 1.95, "density_g_per_cm3": 10.25, "volume_Å3_per_atom": 32.14, "magnetic_order": "none", "formation_energy_with_spin_orbit_eV_per_atom": -0.5, "band_gap_with_spin_orbit_eV": 0.0, "states_at_fermi_level_with_spin_orbit_per_eV_per_atom": 0.7, "dimensions_of_bonding": 3, "is_polar": false, "nearest_neighbours_Å": {"Ac–Ag": 3.42, "Ac–Hg": 3.47}, "neighbours": {"Ac1": "4 Ag at 3.47 Å, 4 Hg at 3.49 Å and 6 Ac (4 at 3.97 and 2 at 4.01 Å)", "Ac2": "2 Ag at 3.42 Å, 6 Hg (4 at 3.47 and 2 at 3.49 Å) and 6 Ac (2 at 3.97, 2 at 4.01 and 2 at 4.08 Å)", "Ag": "8 Ac (4 at 3.42 and 4 at 3.47 Å) [cube]", "Hg": "8 Ac (4 at 3.47 and 4 at 3.49 Å)"}, "shortest_distances_of_other_pairs_Å": {"Hg–Hg": 3.96}, "lowest_mixture_of_other_formulas": [{"formula": "Ac2AgHg", "space_group": "Fm-3m", "share_of_atoms": 0.667, "formation_energy_eV_per_atom": -0.419, "structure_is_by_analogy": true}, {"formula": "AcHg", "space_group": "Pm-3m", "share_of_atoms": 0.333, "formation_energy_eV_per_atom": -0.557, "structure_is_by_analogy": true}], "energy_above_that_mixture_meV_per_atom": 0}, "structure": {"cell": {"a": 5.67, "b": 16.957, "c": 4.012}, "sites": [["Ac", "2a", 0, 0, 0], ["Ac", "4i", 0, 0.3365, 0], ["Ag", "2c", 0.5, 0, 0.5], ["Hg", "4j", 0, 0.1683, 0.5]], "relaxed_in": "r²SCAN", "before_relaxation": {"source": "a calculated one from the Alexandria database", "space_group": "Cmmm", "cell": {"a": 5.688, "b": 17, "c": 4.029}, "sites": [["Ac", "2a", 0, 0, 0], ["Ac", "4i", 0, 0.3369, 0], ["Ag", "2c", 0.5, 0, 0.5], ["Hg", "4j", 0, 0.1688, 0.5]]}}, "notes_on_the_results": {"notes": ["No lower state came from starting with parallel or opposed spins."]}, "run_times": {"relaxation_and_ground_state": ["The learned potential PET-MAD, first guess at the structure, which DFT may not use (6 atoms): 12 s on 4 vCPUs (Intel Xeon).", "Our DFT code, r²SCAN single point, 12 runs: from 14 s (6 atoms, 192 k-points, light settings) to 3.9 min (12 atoms, 96 k-points, spin-polarised, light settings) on 4 vCPUs (Intel Xeon), summing to 19 min.", "Our DFT code, r²SCAN relaxation (6 atoms, 240 k-points, 6 steps): 32 s on 16 vCPUs (Intel Xeon).", "Our DFT code, r²SCAN single point with band energies (6 atoms, 240 k-points, bands at 202 k-points): 26 s on 16 vCPUs (Intel Xeon).", "Our DFT code, r²SCAN single point with density of states (6 atoms, 105 k-points, 840-point k-mesh for the density of states): 28 s on 4 vCPUs (Intel Xeon).", "Our DFT code, r²SCAN+SOC single point with density of states (6 atoms, 105 k-points, 840-point k-mesh for the density of states): 2.1 min on 16 vCPUs (Intel Xeon).", "Together these used 2.2 vCPU-hours."]}}